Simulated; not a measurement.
{"formula": "Ta5NiRu6", "space_group": "Immm", "property": "Bader charges", "method": {"name": "r²SCAN, with Bader's analysis of the density", "program": "our DFT code", "known_error": "In our tests on over 100 crystals, our DFT code's and VASP's mean charges of an element differed by 0.01 e in the median, and by about 0.3 e at most, in perchlorates, where our DFT code's match a calculation with all the electrons."}, "notes": ["Sites are numbered by element in the order of the structure's list, and are given only where an element's atoms differ by 0.05 e or more.", "A Bader charge is not an oxidation state: in a salt it's usually smaller, and in an alloy it also counts how the atoms share the space.", "Our own script averages the atoms' charges, and gives any maximum of the density on a bond between two like atoms of a non-metal or metalloid to those atoms.", "Electrons between the atoms, as in an electride, count as an atom's unless the density has a maximum there.", "The values leave out spin–orbit coupling."], "values": {"mean_charges_e": {"Ta": 1.32, "Ni": -0.19, "Ru": -1.07}, "charges_of_unlike_sites_e": {"Ru1": -1.04, "Ru2": -1.09}, "mean_basin_volumes_Å3": {"Ta": 13.0, "Ni": 12.5, "Ru": 17.5}}, "structure": {"cell": {"a": 4.295, "b": 6.611, "c": 12.853}, "sites": [["Ta", "2a", 0, 0, 0], ["Ta", "4i", 0, 0, 0.3546], ["Ta", "4j", 0.5, 0, 0.176], ["Ni", "2d", 0.5, 0, 0.5], ["Ru", "4h", 0, 0.2709, 0.5], ["Ru", "8l", 0, 0.2386, 0.1678]], "relaxed_in": "r²SCAN", "starting_structure": "a calculated one from the Alexandria database"}, "ground_state": {"method": "r²SCAN", "program": "our DFT code", "energy_above_hull_meV_per_atom": 45, "magnetic_order": "none"}, "run_times": {"this_property": ["Our DFT code, r²SCAN single point with Bader charges (12 atoms, 480 k-points): 59 s on 4 vCPUs (AMD EPYC)."]}}